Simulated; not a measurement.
{"formula": "TlHg2PaCl6", "space_group": "Fm-3m", "property": "Bader charges", "method": {"name": "r²SCAN+rVV10, with Bader's analysis of the density", "program": "our DFT code", "known_error": "In our tests on over 100 crystals, our DFT code's and VASP's mean charges of an element differed by 0.01 e in the median, and by about 0.3 e at most, in perchlorates, where our DFT code's match a calculation with all the electrons."}, "notes": ["A Bader charge is not an oxidation state: in a salt it's usually smaller, and in an alloy it also counts how the atoms share the space.", "Our own script averages the atoms' charges, and gives any maximum of the density on a bond between two like atoms of a non-metal or metalloid to those atoms.", "The values leave out spin–orbit coupling.", "The remaining notes are on the crystal's structure and ground state.", "Few compounds of Pa have been made, so a missing competing phase is likelier than usual.", "Where empty 5f levels set the gap, that in r²SCAN+rVV10 can be far narrower than a hybrid functional's, and we haven't tested it against measurement.", "With spin–orbit coupling a gap in r²SCAN+rVV10 is usually too narrow, so it needn't be nearer the real one than the gap without."], "structure": {"cell": {"a": 11.283}, "sites": [["Tl", "4a", 0, 0, 0], ["Hg", "8c", 0.25, 0.25, 0.25], ["Pa", "4b", 0.5, 0.5, 0.5], ["Cl", "24e", 0.2743, 0, 0]], "relaxed_in": "r²SCAN+rVV10", "starting_structure": "a calculated one from the Alexandria database"}, "values": {"mean_charges_e": {"Tl": 0.82, "Hg": 0.03, "Pa": 2.67, "Cl": -0.59}, "mean_basin_volumes_Å3": {"Tl": 31.5, "Hg": 49.3, "Pa": 17.5, "Cl": 34.3}}, "ground_state": {"method": "r²SCAN+rVV10", "program": "our DFT code", "energy_above_hull_meV_per_atom": 107, "magnetic_order": "none"}, "run_times": {"this_property": ["Our DFT code, r²SCAN+rVV10 single point with Bader charges (10 atoms, 5×5×5 k-mesh): 35 s on 4 vCPUs (Intel Xeon)."]}}